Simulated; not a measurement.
{"formula": "Ba2Ga7Sn", "space_group": "P-4m2", "property": "electron–phonon coupling and superconductivity", "method": {"name": "Harmonic phonons and their coupling to the electrons by linear response in r²SCAN, without spin–orbit coupling, and then the isotropic Eliashberg equations, with an assumed μ* of 0.13, the conventional value (arXiv:cond-mat/9604124), which we take at the phonons' root mean square energy", "program": "dft", "known_error": "In our tests on 39 superconductors it gave 0.3 to 5.5 times the measured transition temperature, and typically 1.3 times, on 20 its λ was typically 1.5 times the value inferred from experiment, and a few metals that hardly superconduct, or don't, got transitions of up to 12 K."}, "notes": ["The mesh of phonons stands for a supercell 13 Å wide. The electrons' smearing of 0.4 eV, with which the phonons were calculated, can hide a weak charge-density wave. For the sums over the Fermi surface, the phonons and their coupling were interpolated onto a much denser mesh.", "A transition temperature of zero means that none was found down to 0.1 K.", "Our own script gets the gap at 0 K, which is Δ and not 2Δ, from the isotropic transition by Mitrović's fit, the coherence length from that gap, and the penetration depth from λ and the plasma energy, as means over directions for a crystal without defects.", "The remaining notes are on the crystal's structure and ground state.", "r²SCAN puts grey tin, the reference for Sn, about 0.1 eV per atom too far below white tin, the metal (against the real difference in Mehl et al., arXiv:2010.07168). So a metal's formation energy can be about 0.1 eV too high for each Sn atom, as our fit to measured intermetallics also finds, with a wide scatter. That changes its energy above the hull only where elemental Sn is a competing phase."], "caution": "Some of these results are doubtful; see the notes after them.", "structure": {"cell": {"a": 4.683, "c": 10.743}, "sites": [["Ba", "2g", 0, 0.5, 0.2402], ["Ga", "1a", 0, 0, 0], ["Ga", "1b", 0.5, 0.5, 0], ["Ga", "1c", 0.5, 0.5, 0.5], ["Ga", "2g", 0, 0.5, 0.6385], ["Ga", "2g", 0, 0.5, 0.8787], ["Sn", "1d", 0, 0, 0.5]], "relaxed_in": "r²SCAN", "starting_structure": "a calculated one from the Alexandria database"}, "values": {"electron_phonon_coupling_lambda": 0.39, "lambda_by_the_element_that_moves": {"Ba": 0.08, "Ga": 0.27, "Sn": 0.04}, "three_lowest_branches_share_of_lambda_percent": 15, "most_strongly_coupled_share_of_the_zone_that_gives_half_of_lambda_percent": 33, "superconducting_temperature_K": 0.17, "superconducting_temperature_at_other_mu_star_K": {"0.10": 0.43, "0.16": 0}, "superconducting_temperature_anisotropic_K": 0.18, "superconducting_temperature_by_mcmillans_formula_K": 0.2, "superconducting_temperature_by_allen_and_dynes_formula_K": 0.2, "superconducting_gap_meV": 0.026, "london_penetration_depth_nm": 46, "coherence_length_nm": 5800, "sommerfeld_coefficient_with_phonon_enhancement_mJ_per_K2_per_mol_of_formula_units": 7.7, "states_of_both_spins_at_fermi_level_per_eV_per_atom": 0.24, "plasma_energy_eV": 5.1, "root_mean_square_fermi_speed_1e6_m_per_s": 1.0, "coupling_weighted_logarithmic_mean_phonon_energy_meV": 12, "coupling_weighted_root_mean_square_phonon_energy_meV": 14, "lambda_times_mean_square_phonon_energy_meV2": 78, "phonon_energy_below_which_half_of_lambda_lies_meV": 12, "highest_phonon_energy_meV": 25}, "ground_state": {"method": "r²SCAN", "program": "dft", "energy_above_hull_meV_per_atom": 18, "magnetic_order": "none"}, "notes_on_the_results": {"notes": ["The density of states is averaged over much less than 0.1 eV, and a mean over that range differs from it.", "The anisotropic transition temperature is from equations that let the gap vary over the Fermi surface, and follow the density of states away from the Fermi level. At a quarter of that temperature, the middle 90% of the states at the Fermi level have gaps of 0.024 to 0.030 meV, a spread of 23% of their mean. With a transition under 1 K, that spread is unsure, and isn't among the values.", "With an eighth of the points on the mesh for the Fermi surface, λ comes out within 1%, and the transition within 0.1 K. The full mesh's density of states is within 3% of the converged one. The phonons' own mesh wasn't refined. At q = (0, 0, 0.5), q = (0.5, 0, 0.5) and q = (0.5, 0.5, 0.5) in the reciprocal axes of the cell that is given, where a distortion would double the primitive cell, the phonons are merely interpolated, so an instability there could be missed."]}, "run_times": {"this_property": ["r²SCAN single point, 2 runs (10 atoms): 11 s (75 k-points) and 34 s (384 k-points) on 4 vCPUs (Intel Xeon).", "r²SCAN relaxation (10 atoms, 192 k-points, 2 steps): 8 s on 16 vCPUs (Intel Xeon).", "r²SCAN DFPT electron–phonon coupling with its ground state, Boltzmann resistivity and Eliashberg equations (10 atoms, 216 k-points, 8-point q-mesh, 1,728-point fine k- and q-mesh): 63 min on 60 vCPUs (Intel Xeon).", "Together these used 63 vCPU-hours."]}}